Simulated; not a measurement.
{"formula": "Pd(AsF6)Cl", "space_group": "P1", "property": "relaxed structure and formation energy", "method": {"name": "r²SCAN+rVV10", "program": "our DFT code", "known_error": "On layered crystals in our tests, it missed measured formation enthalpies by 0.08 eV per atom and volumes by 1.9% on average; but in 131 F-rich crystals, r²SCAN+rVV10, mostly without a U, made every volume smaller than the measured one, by 6% on average. Its competing phases and elements may have used any of our builds. Put on one zero, their energies agreed within 0.13 meV per atom in nine of ten, but about one magnetic run in fifty ended in another state."}, "notes": ["The hull is built from a list of measured and predicted phases of these elements, in the same method. Most of those were relaxed by a learned potential and then loosely by DFT, which in a few left the potential's cell as it was.", "In our tests the cohesive energies of 22 transition metals missed by 0.4 eV per atom on average, and a compound carries its elements' errors in proportion.", "A label such as F1 counts that element's sites, in the structure's order.", "Our list of phases has no other structure of this formula, so none was compared."], "caution": "Some of these results are doubtful; see the notes after them.", "structure": {"cell": {"a": 4.487, "b": 5.091, "c": 5.653, "alpha": 96.94, "beta": 93.57, "gamma": 100.78}, "sites": [["Pd", "1a", 0, 0, 0], ["As", "1a", 1.0061, 0.4781, 0.5294], ["Cl", "1a", 0.4909, 0.9345, 0.0765], ["F", "1a", 0.1248, 0.351, 0.2433], ["F", "1a", 0.2994, 0.3826, 0.6843], ["F", "1a", 0.2272, 0.7879, 0.5165], ["F", "1a", 0.787, 0.1705, 0.5573], ["F", "1a", 0.7114, 0.5676, 0.3741], ["F", "1a", 0.8834, 0.6152, 0.8106]], "relaxed_in": "r²SCAN+rVV10", "before_relaxation": {"source": "a calculated one from the Alexandria database", "space_group": "P1", "cell": {"a": 4.506, "b": 5.767, "c": 6.006, "alpha": 100.53, "beta": 91.32, "gamma": 104.84}, "sites": [["Pd", "1a", 0, 0, 0], ["As", "1a", 0.9976, 0.4864, 0.5136], ["Cl", "1a", 0.4763, 0.9222, 0.0618], ["F", "1a", 0.1444, 0.2869, 0.2891], ["F", "1a", 0.1897, 0.3945, 0.7259], ["F", "1a", 0.3183, 0.7276, 0.5048], ["F", "1a", 0.6777, 0.2478, 0.5318], ["F", "1a", 0.8042, 0.5721, 0.299], ["F", "1a", 0.8513, 0.6917, 0.7327]]}}, "values": {"formation_energy_eV_per_atom": -1.808, "energy_above_hull_meV_per_atom": 91, "cohesive_energy_eV_per_atom": 3.38, "band_gap_eV": 0.34, "gap_is_direct": false, "least_direct_gap_eV": 0.45, "density_g_per_cm3": 4.38, "volume_Å3_per_atom": 13.94, "magnetic_order": "none", "dimensions_of_bonding": 2, "is_polar": true, "nearest_neighbours_Å": {"As–F": 1.7, "Pd–F": 2.07, "Pd–Cl": 2.31}, "neighbours": {"Pd": "2 F at 2.07 and 2.08 Å (170° apart) and 2 Cl at 2.31 and 2.32 Å [PdF₂Cl₂, all to one side, with angles of 85 to 170°]", "As": "6 F at 1.70 to 1.82 Å [AsF₆ octahedron]", "Cl": "2 Pd at 2.31 and 2.32 Å (151° apart)", "F1 and F6": "1 As at 1.82 Å and 1 Pd at 2.07 to 2.08 Å (As–F–Pd 130 to 136°)", "F2, F3, F4 and F5": "1 As at 1.70 to 1.72 Å"}, "lowest_mixture_of_other_formulas": [{"formula": "Pd(AsF6)2", "space_group": "P-1", "share_of_atoms": 0.833, "formation_energy_eV_per_atom": -2.136, "structure_is_from": "our own calculations"}, {"formula": "PdCl2", "space_group": "P2_1/c", "share_of_atoms": 0.167, "formation_energy_eV_per_atom": -0.712, "structure_is_from": "the Materials Project"}], "energy_above_that_mixture_meV_per_atom": 91}, "repeats": [{"of": "relaxation and ground state", "report": ["VASP relaxed Pd(AsF₆)Cl again in r²SCAN+rVV10, from our DFT code's structure but with its own starting spins, with VASP's own PAW files and energies of the elements. Our DFT code's values are in brackets.", "It has space group P1, with a = 4.507 Å (4.487 Å), b = 5.084 Å (5.091 Å), c = 5.621 Å (5.653 Å), α = 96.44° (96.94°), β = 93.47° (93.57°), γ = 100.97° (100.78°), and no atom shifted by more than 0.022 Å within the cell.", "Formation energy: −1.804 eV per atom (−1.808).", "Volume: 13.91 Å³ per atom (13.94).", "Gap: 0.31 eV (0.34).", "Net moment: 0.00 μB per formula unit (0.00).", "Largest site moment: 0.05 μB (0.00).", "Magnetism: ferrimagnetic, with no net moment. The pairs that Cl bridges at over 140° are Pd–Cl–Pd at 4.51 Å (152°). The moments within atomic spheres, whose radii are about 0.4 of each atom's shortest bond and so grow with it, are Pd 0.05, Cl −0.05 μB. They are cancelled by an opposed spin that is spread over the other atoms and between them.", "This is the lowest state found from two collinear starts. On the structure relaxed from parallel spins, rougher runs with fewer k-points give the states these energies in meV per Pd: weak moments, 0; no moments, +12.0. With each relaxed and with the full k-points, the best other state whose large spins aren't parallel, which has no moments, lies 2.5 meV per Pd higher."], "run_times": {"this_calculation": ["The learned potential PET-OMat, finite-difference Hessian to precondition DFT's relaxation, 4 runs (9 atoms): 8 to 13 s each on 4 vCPUs (AMD EPYC), summing to 41 s."]}}], "notes_on_the_results": {"notes": ["DFT reaches this structure both by itself and after a learned potential has taken the relaxation's first steps. No distortion of lower symmetry was looked for, except any that an order of spins or orbitals brings, so the crystal may be unstable against one.", "With a gap as narrow as this crystal's, r²SCAN+rVV10 can put the wrong valley lowest, as it does in Ge.", "The crystal's relaxation moved far from the starting structure.", "Through its 2 Cl and 2 F, Pd shares corners with 2 Pd (Pd–Cl–Pd 151°) and 2 As. Through its 6 F, As shares corners with 2 Pd.", "The strongest bonds, judged by their lengths, form layers, and the shortest contact between those is F–F at 2.85 Å.", "The formation energy is relative to fcc Pd (ferromagnetic in r²SCAN+rVV10, unlike the real metal; the moments lower that metal by about 10 meV per Pd atom), grey As, Cl₂ molecules and F₂ molecules.", "No lower state came from starting with parallel or opposed spins. The first, coarse run had moments, which died in the relaxation.", "The band gap is indirect, from the zone-boundary point k = (0.5, 0, −0.5) to the zone-boundary point k = (0, 0.5, −0.5). The least direct gap lies at Γ. Here k is in the reciprocal axes of the conventional cell.", "In r²SCAN+rVV10, a gap as narrow as this crystal's is often half the real one, or less."]}, "run_times": {"relaxation_and_ground_state": ["The learned potential PET-MAD, first guess at the structure, which DFT may not use (9 atoms): 19 s on 4 vCPUs (AMD EPYC).", "Our DFT code, r²SCAN+rVV10 single point, 7 runs (9 atoms): from 15 s (112 k-points, light settings) to 46 s (60 k-points, spin-polarised) on 4 vCPUs (Intel Xeon), summing to 2.7 min.", "Our DFT code, r²SCAN+rVV10 single point, 12 runs: from 11 s (9 atoms, 112 k-points, spin-polarised, light settings) to 44 s (18 atoms, 56 k-points, spin-polarised, light settings) on 16 vCPUs (Intel Xeon), summing to 4.2 min.", "Our DFT code, r²SCAN+rVV10 relaxation, 6 runs (9 atoms): from 8 s (75 k-points, 4 steps) to 2.5 min (160 k-points, spin-polarised, 16 steps) on 16 vCPUs (Intel Xeon), summing to 5.0 min.", "Our DFT code, r²SCAN+rVV10 single point with band energies, 2 runs (9 atoms, 180 k-points): 13 s (bands at 66 k-points) and 16 s (bands at 511 k-points) on 16 vCPUs (Intel Xeon).", "Together these used 2.8 vCPU-hours."]}}